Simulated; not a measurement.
{"formula": "Y3ScO6", "space_group": "Ia-3", "property": "point defect", "of": {"defect": "N on O's site"}, "method": {"name": "HSE06 supercell at one k-point, with the atoms held where r²SCAN left them after a search in PBEsol, and corrected for its size", "program": "VASP 6.6.1, with our DFT code for the band gap and the permittivities, and pydefect 0.10.1 for the correction", "known_error": "Only two deep acceptors' levels were checked, which were 0.06 and 0.13 eV deeper than measured."}, "notes": ["The remaining notes are on the crystal's structure and ground state.", "The gap in r²SCAN is typically 20 to 30% too narrow, by our tests."], "caution": "Some of these results are doubtful; see the notes after them.", "structure": {"cell": {"a": 10.421}, "sites": [["Y", "24d", 0.2856, 0, 0.25], ["Sc", "8a", 0, 0, 0], ["O", "48e", 0.0921, 0.1357, 0.6277]], "relaxed_in": "r²SCAN", "starting_structure": "an ordered model of a disordered alloy, made by putting other elements into a structure from the Materials Project or the Crystallography Open Database and relaxing it with the learned potential PET-OMat"}, "values": {"host_band_gap_eV": 5.37, "stable_charges": [3, 2, 0, -1], "further_charges_may_be_stable": true, "transition_levels": [{"charges": "+3/+2", "above_valence_band_eV": 1.35, "below_conduction_band_eV": 4.01}, {"charges": "+2/0", "above_valence_band_eV": 1.71, "below_conduction_band_eV": 3.66}, {"charges": "0/-1", "above_valence_band_eV": 2.37, "below_conduction_band_eV": 2.99}]}, "ground_state": {"method": "r²SCAN", "program": "our DFT code", "energy_above_hull_meV_per_atom": 29, "magnetic_order": "none"}, "notes_on_the_results": {"notes": ["Charges from +3 to −1 were calculated, in a supercell of 80 atoms whose images lie 10.4 Å apart. There, at one mean-value k-point, away from Γ, VASP relaxed 20 defect structures with PBEsol, and then, with r²SCAN, the best at each charge that the defect held. A relaxation stops, often at its first step in the second functional, once it is predicted to gain under 4 meV more in the first or 8 meV in the second, and that gain is counted. One that runs out of steps may have up to 50 meV left. The size correction (after Kumagai and Oba) uses a static permittivity of 14.5.", "VASP then ran HSE06 on five of the defect's structures and on the perfect cell, with the atoms held. Those are the states that were stable in r²SCAN or might become so, and the hybrid hasn't tested any other charge. The valence-band top is the perfect cell's highest level, moved by r²SCAN's step from its k-point to the true top, and the gap of 5.4 eV is HSE06's by our DFT code.", "As the Fermi level rises through the gap, the defect's charge goes from +3 to +2, then 0, then −1. (+3/+2) lies 1.35 eV above the valence-band top and 4.01 eV below the conduction-band bottom. (+2/0) lies 1.71 eV above the valence-band top and 3.66 eV below the conduction-band bottom. It takes more than one electron at once (negative U), and there the charge +1 lies 0.29 eV higher. (0/−1) lies 2.37 eV above the valence-band top and 2.99 eV below the conduction-band bottom.", "Counting from the valence-band top, the study from r²SCAN's energies, in the same gap, has (+3/+2) at 1.36 eV; (+2/0) at 1.57 eV; (0/−1) at 2.38 eV.", "At a charge of −1, it has 1 Sc at 2.05 Å and 3 Y at 2.21 to 2.26 Å, where O had 1 Sc at 2.17 Å and 3 Y at 2.25 to 2.29 Å. At a charge of 0, with one unpaired electron and 71% of the atoms' spin on one N, it has 1 Sc at 2.18 Å and 3 Y at 2.29 to 2.35 Å, where O had 1 Sc at 2.17 Å and 3 Y at 2.25 to 2.29 Å. At a charge of +2, with one unpaired electron and 89% of the atoms' spin on one N and one O, it has 1 O at 1.37 Å, 1 Sc at 2.31 Å and 1 Y at 2.33 Å, where O had 1 Sc at 2.17 Å and 3 Y at 2.25 to 2.29 Å (of which 2 Y are now 2.64 to 3.07 Å away), and lies 0.8 Å off the site, and one O atom has moved 1.0 Å towards the defect's site. At a charge of +3, with two unpaired electrons and 88% of the atoms' spin on one N and one O, it has 1 O at 1.27 Å and 1 Y at 2.43 Å, where O had 1 Sc at 2.17 Å and 3 Y at 2.25 to 2.29 Å (of which 2 Y are now 2.67 to 3.31 Å away and 1 Sc is now 2.56 Å away), and lies 0.9 Å off the site, and one O atom has moved 1.0 Å towards the defect's site.", "At a charge of +3, HSE06 leaves a force of 0.8 eV/Å, net of any in the perfect cell, on an atom, so that state might gain up to some tenths of an eV by relaxing.", "No charge more positive than +3 was calculated, though it may reach one, so a level may be missing. Each charge's spin was chosen at a k-point that splits degenerate levels, and in PBEsol unless another came close there, so a higher one may be the true one. Only the nearest neighbours are listed, so longer bonds may be left out.", "HSE06 often makes so wide a gap too narrow, by a few tenths of an eV or, in the widest, by over 2 eV, so levels may lie further from one edge or both than is given, and one just inside the true gap may be missed.", "The remaining notes are on the crystal's structure and ground state.", "The crystal lies 29 meV per atom above another structure of this formula, one built by analogy with a form of Ho₃ScO₆, in space group R-3."]}, "run_times": {"this_property": ["Our DFT code, r²SCAN single point (40 atoms, 3×3×3 k-mesh): 14 s on 4 vCPUs (Intel Xeon).", "Our DFT code, HSE06 single point with band energies (40 atoms, 2×2×2 k-mesh, bands at 1 k-point): 62 s on 16 vCPUs (AMD EPYC).", "Our DFT code, r²SCAN single point with band energies (40 atoms, 32 k-points, bands at 4 k-points): 19 s on 4 vCPUs (Intel Xeon).", "Our DFT code, r²SCAN DFPT Γ-point phonons, permittivity and Born charges with their ground state (40 atoms, 3×3×3 k-mesh, further k-points of its own for the field's response): 97 s on 16 vCPUs (AMD EPYC).", "pydefect, finite-size charge corrections, 26 runs: 2 to 3 s each on 4 vCPUs, summing to 66 s.", "Its runs, timed or not, include those on the perfect crystal, and the semilocal search for the defect's structures."]}}